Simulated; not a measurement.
{"material": "amorphous SiO₂/largely crystalline HfO₂ with an oxide layer of 75% Po and 25% In", "family": "dipole layers between amorphous silica and largely crystalline hafnia", "design": {"dopant": "Po", "codopant": "In", "share": 25}, "added_cations_1e14_per_cm2": {"In": 1.81, "Po": 5.44}, "method": "Learned potentials made this structure. NEP89 quenched the two films, and PET-MAD relaxed them, and then, with every mass set to 25 u, melted the middle of the stack at 5000 K, held it at 3200 K for 4.5 ps, cooled it to 1400 K in 9 ps and then to 100 K, and relaxed it. r²SCAN at 500 eV (PAW, Γ point, dipole correction) then relaxed it for up to 12 steps, towards 0.12 eV/Å. Atoms tagged 0 stayed where the potentials put them, and those tagged 2 moved as one body. The undoped stacks' and crystalline oxides' values were calculated beforehand in the DFT code, with the same PAW files. A threshold shift is the vacuum step of a blank, which is the same stack with a layer of HfO₂, less this stack's.", "check_against_measurements": "This method missed its check: for six elements, differences between mean shifts were 0.32 V off, where 0.25 was allowed and predicting no change gives 0.44. That supports a large change's direction, and not its size. The other quantities are unchecked. No measured shift was compared for In. No measured shift was compared for Po.", "limits": "There is no silicon channel, gate metal or fixed charge, and the layer was put at the interface by hand. The potentials have no explicit long-range electrostatics. PET-MAD's energies favour large dipoles more than r²SCAN's do, so it probably exaggerates differences between layers. The slab's free faces can set its gap. The melt's height is fixed by an assumed volume for each oxide, which the added thickness mostly repeats.", "note": "This is one small glass. Its step scatters from glass to glass by 0.6 to 1.2 V, depending on the layer, so only the mean of many is a prediction. A state's shares are as the DFT code divides it among the atoms, and another division would give other shares.", "zero_of_the_shifts": "The blank only adds HfO₂ to HfO₂, which should shift nothing, yet its vacuum step lies 0.26 ± 0.05 V from that of the stack with no layer, for an unknown cause. So the zero of these shifts is unsure by about that much, and those from the blank were mostly more negative than the measured ones.", "threshold_shift_of_all_cells_V": {"mean": -0.716, "standard_error": 0.068, "cells": 125, "mean_from_the_stack_with_no_layer": -0.455}, "r2SCAN": {"vacuum_step_hafnia_less_silica_eV": 0.167, "slab_gap_eV": 2.951, "highest_filled_state_shares": {"O": 0.96, "Si": 0.0, "Hf": 0.04, "Po": 0.0, "In": 0.0}, "lowest_empty_state_shares": {"O": 0.5, "Si": 0.06, "Hf": 0.01, "Po": 0.35, "In": 0.09}, "threshold_shift_V": -2.063, "largest_force_left_eV_per_angstrom": 0.063, "dopants": {"In": {"effective_coordination_number": 4.75, "oxygen_bond_angstrom": 2.114, "share_of_its_oxygens_on_Si": 0.73, "share_of_its_oxygens_on_Hf": 0.36}, "Po": {"effective_coordination_number": 3.52, "oxygen_bond_angstrom": 2.08, "share_of_its_oxygens_on_Si": 0.52, "share_of_its_oxygens_on_Hf": 0.52}}, "Si_O_Si_bridges": 34, "oxygens_on_one_Si": 29, "O_O_bonds": 0}, "structure_from_the_learned_potentials": {"cell_angstrom": [10.5, 10.5, 30.0], "elements": "O O O O Si Si O Si Si Si Si O O Si O O O O Si O O O Si O O O Si Si O Si Si Si Si O O O O Si O O O Si O Si O O O O Si O O O O O O Si Si O Si O O O O O Si O O O O Si O O Hf O O O O O O O O O O O O O O Hf O Hf O Hf O O Hf O O O O O Hf Hf O Hf O O O O O Hf O Hf Hf Hf O Hf O Hf O Hf O O O O O O Hf Hf Hf O Hf O O O Hf Hf Hf O O O O Hf Hf O O O O O Po O O Po Po In O O O Po O O O O Po O In Po O", "tags": "11100110101111110100100100100100010101110111101110000011010011101010010111211112112221122211221212112121222222211222121212121112221211212112111211111111111111111111111", "positions_angstrom": [[0.987, 5.958, 11.183], [3.863, 2.32, 16.238], [5.657, 2.74, 11.587], [1.158, 9.436, 7.552], [10.282, 9.322, 8.358], [6.053, 9.308, 18.569], [6.379, 0.267, 13.542], [3.871, 9.848, 6.866], [1.463, 9.752, 15.59], [7.702, 5.45, 6.818], [3.569, 0.342, 9.684], [3.709, 7.435, 10.63], [10.141, 6.267, 16.937], [7.067, 5.853, 19.671], [4.114, 8.542, 13.046], [7.439, 0.926, 10.843], [6.388, 6.367, 6.618], [2.153, 0.557, 14.823], [8.786, 3.986, 9.211], [4.925, 8.612, 6.696], [10.329, 4.237, 9.699], [4.45, 1.598, 9.188], [5.206, 7.167, 7.379], [0.389, 0.74, 12.154], [5.641, 7.363, 8.944], [8.546, 9.056, 5.778], [3.452, 8.708, 11.594], [4.771, 2.083, 7.674], [7.656, 3.997, 6.083], [1.348, 4.662, 10.259], [1.164, 9.407, 5.94], [3.706, 4.853, 8.274], [9.131, 0.048, 6.181], [4.715, 5.007, 9.531], [3.899, 6.18, 7.339], [8.005, 3.527, 10.562], [9.299, 10.493, 7.811], [7.206, 2.445, 11.5], [7.51, 7.326, 13.144], [6.004, 2.543, 14.751], [9.624, 7.906, 7.898], [1.02, 10.307, 10.995], [1.898, 9.097, 11.647], [8.844, 8.181, 13.688], [4.259, 10.014, 10.924], [0.422, 7.996, 5.532], [2.075, 0.739, 10.143], [5.476, 5.892, 11.666], [4.997, 6.493, 10.242], [3.931, 3.467, 7.443], [6.352, 2.299, 7.542], [4.395, 0.877, 6.631], [0.125, 0.099, 5.475], [2.744, 9.601, 5.681], [8.602, 8.473, 15.19], [7.185, 1.554, 14.262], [9.46, 7.758, 6.262], [3.683, 3.492, 13.813], [7.792, 2.586, 6.889], [8.871, 6.288, 6.042], [8.788, 3.314, 16.78], [8.78, 9.467, 12.646], [5.649, 9.464, 20.18], [8.246, 1.367, 5.899], [3.794, 8.437, 14.657], [8.867, 2.793, 8.1], [2.257, 3.645, 11.155], [2.251, 5.004, 8.973], [7.91, 5.144, 8.423], [4.589, 3.234, 15.13], [3.472, 9.816, 8.454], [10.481, 9.596, 9.945], [1.669, 2.708, 18.842], [6.857, 6.535, 16.304], [1.482, 9.546, 24.523], [0.679, 4.468, 13.618], [7.893, 2.356, 12.993], [8.336, 1.483, 18.547], [10.477, 8.172, 18.573], [6.724, 6.048, 24.525], [0.196, 6.206, 20.361], [0.106, 0.536, 18.614], [1.796, 7.796, 22.706], [9.539, 9.551, 24.473], [9.536, 6.056, 24.48], [2.898, 0.907, 18.854], [2.74, 6.137, 17.258], [5.576, 0.799, 24.094], [4.326, 4.306, 22.513], [8.168, 6.052, 23.003], [8.339, 9.614, 20.849], [1.555, 9.626, 19.223], [4.326, 0.799, 22.508], [7.052, 4.301, 22.71], [4.208, 7.76, 20.367], [7.051, 0.8, 22.709], [5.264, 0.235, 18.145], [4.282, 6.058, 24.471], [8.268, 5.945, 20.956], [5.752, 5.133, 18.585], [5.58, 4.3, 24.097], [4.425, 0.855, 20.298], [7.05, 7.8, 22.712], [4.382, 4.338, 20.313], [1.799, 0.799, 22.706], [9.578, 0.8, 22.519], [9.538, 2.55, 24.474], [6.725, 9.55, 24.525], [1.797, 4.302, 22.7], [2.914, 9.548, 22.989], [4.283, 9.551, 24.462], [9.461, 0.824, 20.352], [4.652, 6.218, 17.06], [0.334, 0.798, 24.1], [9.578, 4.302, 22.52], [5.576, 7.799, 24.098], [3.169, 4.005, 18.825], [0.334, 4.299, 24.101], [3.158, 9.655, 20.804], [0.332, 7.797, 24.104], [2.488, 7.818, 19.239], [1.48, 6.045, 24.524], [0.322, 9.565, 20.739], [1.481, 2.552, 24.517], [8.486, 2.554, 20.964], [3.323, 2.523, 20.907], [9.677, 1.224, 16.753], [2.917, 6.05, 22.992], [8.166, 9.55, 23.002], [4.284, 2.551, 24.462], [9.731, 4.254, 20.411], [6.725, 2.55, 24.521], [2.148, 8.462, 14.841], [0.871, 2.405, 17.034], [8.168, 2.55, 23.0], [9.446, 7.887, 20.379], [2.915, 2.551, 22.987], [5.759, 6.231, 20.628], [0.419, 2.517, 20.417], [9.579, 7.797, 22.519], [3.246, 5.98, 20.877], [1.125, 6.385, 18.475], [3.776, 0.464, 16.814], [4.326, 7.798, 22.51], [2.173, 9.736, 17.083], [10.252, 2.182, 14.747], [7.891, 7.097, 18.978], [7.46, 9.364, 17.856], [10.255, 4.403, 15.94], [5.059, 4.597, 15.87], [10.44, 10.053, 15.878], [6.951, 2.934, 18.128], [1.319, 2.075, 13.547], [8.561, 7.759, 17.067], [4.515, 7.079, 15.15], [10.199, 7.342, 13.302], [8.01, 1.071, 15.52], [6.913, 9.774, 11.904], [7.949, 4.401, 19.216], [0.456, 4.411, 18.688], [5.663, 2.535, 19.844], [8.707, 5.166, 14.538], [6.69, 5.848, 14.442], [5.093, 7.943, 18.299], [4.199, 4.098, 11.867], [9.906, 5.5, 12.494], [4.438, 9.675, 15.482]]}, "structure_after_r2SCAN": {"cell_angstrom": [10.5, 10.5, 30.0], "elements": "O O O O Si Si O Si Si Si Si O O Si O O O O Si O O O Si O O O Si Si O Si Si Si Si O O O O Si O O O Si O Si O O O O Si O O O O O O Si Si O Si O O O O O Si O O O O Si O O Hf O O O O O O O O O O O O O O Hf O Hf O Hf O O Hf O O O O O Hf Hf O Hf O O O O O Hf O Hf Hf Hf O Hf O Hf O Hf O O O O O O Hf Hf Hf O Hf O O O Hf Hf Hf O O O O Hf Hf O O O O O Po O O Po Po In O O O Po O O O O Po O In Po O", "tags": "11100110101111110100100100100100010101110111101110000011010011101010010111211112112221122211221212112121222222211222121212121112221211212112111211111111111111111111111", "positions_angstrom": [[0.936, 6.048, 11.092], [3.85, 2.55, 16.183], [5.591, 2.827, 11.516], [1.158, 9.436, 7.552], [10.282, 9.322, 8.358], [5.974, 9.552, 18.432], [6.283, 0.431, 13.49], [3.871, 9.848, 6.866], [1.405, 9.969, 15.469], [7.702, 5.45, 6.818], [3.533, 0.369, 9.662], [3.691, 7.476, 10.615], [10.061, 6.525, 16.819], [6.984, 6.122, 19.532], [4.132, 8.666, 12.992], [7.329, 1.004, 10.766], [6.388, 6.367, 6.618], [2.121, 0.79, 14.736], [8.786, 3.986, 9.211], [4.925, 8.612, 6.696], [10.318, 4.235, 9.698], [4.45, 1.598, 9.188], [5.206, 7.167, 7.379], [0.392, 0.826, 12.122], [5.641, 7.363, 8.944], [8.546, 9.056, 5.778], [3.426, 8.765, 11.56], [4.771, 2.083, 7.674], [7.656, 3.997, 6.083], [1.316, 4.718, 10.248], [1.164, 9.407, 5.94], [3.706, 4.853, 8.274], [9.131, 0.048, 6.181], [4.699, 5.032, 9.539], [3.899, 6.18, 7.339], [7.97, 3.589, 10.539], [9.299, 10.493, 7.811], [7.137, 2.509, 11.433], [7.436, 7.516, 13.028], [5.954, 2.792, 14.61], [9.624, 7.906, 7.898], [0.987, 10.363, 10.978], [1.877, 9.156, 11.618], [8.787, 8.36, 13.549], [4.234, 10.062, 10.894], [0.422, 7.996, 5.532], [2.037, 0.774, 10.089], [5.47, 5.954, 11.659], [4.977, 6.53, 10.239], [3.931, 3.467, 7.443], [6.352, 2.299, 7.542], [4.395, 0.877, 6.631], [0.125, 0.099, 5.475], [2.744, 9.601, 5.681], [8.572, 8.644, 15.052], [7.097, 1.721, 14.194], [9.46, 7.758, 6.262], [3.582, 3.652, 13.763], [7.792, 2.586, 6.889], [8.871, 6.288, 6.042], [8.717, 3.547, 16.656], [8.698, 9.661, 12.53], [5.573, 9.703, 20.038], [8.246, 1.367, 5.899], [3.753, 8.647, 14.596], [8.867, 2.793, 8.1], [2.203, 3.708, 11.165], [2.251, 5.004, 8.973], [7.91, 5.144, 8.423], [4.541, 3.451, 15.052], [3.472, 9.816, 8.454], [10.466, 9.609, 9.94], [1.633, 2.985, 18.722], [6.836, 6.737, 16.216], [1.382, 9.827, 24.365], [0.662, 4.673, 13.553], [7.843, 2.448, 12.91], [8.243, 1.725, 18.413], [10.384, 8.45, 18.431], [6.625, 6.328, 24.368], [0.101, 6.467, 20.197], [0.016, 0.787, 18.457], [1.697, 8.076, 22.548], [9.44, 9.832, 24.315], [9.436, 6.336, 24.322], [2.809, 1.166, 18.694], [2.637, 6.399, 17.099], [5.477, 1.079, 23.936], [4.227, 4.586, 22.355], [8.069, 6.332, 22.846], [8.25, 9.895, 20.668], [1.464, 9.896, 19.094], [4.227, 1.079, 22.35], [6.952, 4.581, 22.552], [4.119, 8.027, 20.231], [6.952, 1.08, 22.552], [5.189, 0.49, 18.023], [4.183, 6.339, 24.313], [8.178, 6.207, 20.801], [5.673, 5.37, 18.467], [5.481, 4.58, 23.94], [4.328, 1.114, 20.174], [6.951, 8.081, 22.554], [4.302, 4.618, 20.177], [1.7, 1.079, 22.548], [9.479, 1.08, 22.362], [9.439, 2.83, 24.317], [6.626, 9.83, 24.368], [1.697, 4.583, 22.542], [2.815, 9.828, 22.832], [4.184, 9.831, 24.305], [9.362, 1.099, 20.204], [4.553, 6.436, 16.966], [0.234, 1.078, 23.943], [9.478, 4.583, 22.363], [5.476, 8.08, 23.94], [3.117, 4.294, 18.652], [0.235, 4.579, 23.943], [3.08, 9.942, 20.641], [0.232, 8.077, 23.946], [2.393, 8.09, 19.109], [1.381, 6.325, 24.366], [0.238, 9.834, 20.604], [1.382, 2.832, 24.359], [8.386, 2.838, 20.785], [3.211, 2.794, 20.716], [9.607, 1.462, 16.626], [2.817, 6.33, 22.834], [8.067, 9.83, 22.844], [4.184, 2.831, 24.304], [9.644, 4.526, 20.268], [6.626, 2.83, 24.364], [2.101, 8.697, 14.701], [0.823, 2.664, 16.888], [8.069, 2.83, 22.842], [9.349, 8.172, 20.246], [2.816, 2.832, 22.83], [5.673, 6.498, 20.489], [0.335, 2.808, 20.246], [9.479, 8.077, 22.362], [3.149, 6.24, 20.69], [1.047, 6.67, 18.35], [3.691, 0.692, 16.72], [4.226, 8.079, 22.352], [2.097, 9.94, 16.957], [10.169, 2.389, 14.635], [7.779, 7.386, 18.847], [7.356, 9.625, 17.674], [10.245, 4.621, 15.955], [5.006, 4.828, 15.752], [10.381, 10.293, 15.72], [6.875, 3.172, 18.047], [1.234, 2.238, 13.48], [8.508, 8.032, 16.963], [4.469, 7.304, 15.103], [10.135, 7.525, 13.125], [7.9, 1.268, 15.47], [6.812, 9.91, 11.888], [7.891, 4.688, 19.039], [0.384, 4.672, 18.476], [5.594, 2.794, 19.7], [8.659, 5.362, 14.42], [6.686, 6.047, 14.384], [4.997, 8.194, 18.15], [4.149, 4.178, 11.834], [9.88, 5.654, 12.445], [4.378, 9.905, 15.391]]}, "run_times": ["melt and quench of 2 cells with the learned potential PET-MAD, 64 runs (167 atoms): 2,156 to 4,934 s each on 4 vCPUs (AMD EPYC, Intel Xeon).", "r²SCAN relaxation, 125 runs (167 atoms): 555 to 2,486 s each on 16 vCPUs (AMD EPYC, Intel Xeon).", "HSE06 single point, 4 runs (167 atoms): 668 to 1,699 s each on 16 vCPUs (AMD EPYC, Intel Xeon)."]}